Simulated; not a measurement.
{"formula": "SrSiN2", "space_group": "Pna2_1", "property": "band gap", "method": {"name": "HSE06, without phonons or spin–orbit coupling, but for the values that name the coupling", "program": "dft", "known_error": "In our tests on crystals other than halides to which it gave 4 to 6 eV, HSE06 missed 14 measured band gaps by 0.4 eV on average, nearly always too narrow, and 28 edges of absorption by as much, either way."}, "values": {"band_gap_eV": 4.33, "gap_type": "direct", "valence_top_at": "Γ", "conduction_bottom_at": "Γ", "least_direct_gap_eV": 4.33, "band_gap_with_spin_orbit_eV": 4.32}, "measured": ["Measured on SrSiN2 (P21/c): band gap 4.2 eV (powder, diffuse reflectance).", "Measured on SrSiN2 (P21/c): optical gap 4.2 eV (roughly, at an unstated temperature)."], "structure": {"cell": {"a": 5.407, "b": 7.449, "c": 5.39}, "sites": [["Sr", "4a", 0.0815, 0.1176, 0], ["Si", "4a", 0.0522, 0.6266, 0.0177], ["N", "4a", 0.0031, 0.444, 0.8214], ["N", "4a", 0.1385, 0.1875, 0.4717]], "relaxed_in": "r²SCAN", "starting_structure": "a guess, made by putting other elements into another crystal's structure, and relaxing or resizing it with learned potentials"}, "ground_state": {"method": "r²SCAN", "program": "dft", "energy_above_hull_meV_per_atom": 68, "band_gap_eV": 3.56, "magnetic_order": "none"}, "notes_on_the_results": {"notes": ["The gap with spin–orbit coupling is HSE06's, less the 0.01 eV that the coupling takes from the gap in r²SCAN on this structure.", "The remaining notes are on the crystal's structure and ground state.", "The crystal lies 68 meV per atom above another structure of this formula, a measured one (COD 4343851) in space group P2_1/c."]}, "run_times": {"this_property": ["HSE06 single point with band energies (16 atoms, 24 k-points, bands at 2 k-points): 8 s on 16 vCPUs (AMD EPYC).", "r²SCAN+SOC single point with band energies (16 atoms, 54 k-points, with a search for the band edges over many further k-points): 2.6 min on 16 vCPUs (Intel Xeon).", "Together these used 43 vCPU-minutes.", "Of these, the runs added for a study of the band edges with spin–orbit coupling (methods run: r²SCAN+SOC) used 41 vCPU-minutes.", "A calculation may also rest on runs that weren't added for it."]}}